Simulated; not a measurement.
{"formula": "CrMnRh4Ga2", "space_group": "P4/mmm", "property": "Bader charges", "method": {"name": "r²SCAN, with Bader's analysis of the density", "program": "our DFT code", "known_error": "In our tests on over 100 crystals, our DFT code's and VASP's mean charges of an element differed by 0.01 e in the median, and by about 0.3 e at most, in perchlorates, where our DFT code's match a calculation with all the electrons."}, "notes": ["A Bader charge is not an oxidation state: in a salt it's usually smaller, and in an alloy it also counts how the atoms share the space.", "Our own script averages the atoms' charges, and gives any maximum of the density on a bond between two like atoms of a non-metal or metalloid to those atoms.", "Electrons between the atoms, as in an electride, count as an atom's unless the density has a maximum there.", "The remaining notes are on the crystal's structure and ground state.", "r²SCAN can give a metal moments that are too large, or that the real one lacks, and can choose the wrong order."], "caution": "The crystal's structure or ground state is in some doubt; see the notes after the results.", "values": {"mean_charges_e": {"Cr": 1.0, "Mn": 0.87, "Rh": -0.73, "Ga": 0.53}, "mean_basin_volumes_Å3": {"Cr": 9.7, "Mn": 10.0, "Rh": 16.7, "Ga": 11.3}}, "structure": {"cell": {"a": 4.245, "c": 6.051}, "sites": [["Cr", "1a", 0, 0, 0], ["Mn", "1d", 0.5, 0.5, 0.5], ["Rh", "4i", 0, 0.5, 0.2463], ["Ga", "1b", 0, 0, 0.5], ["Ga", "1c", 0.5, 0.5, 0]], "relaxed_in": "r²SCAN", "starting_structure": "a calculated one from the Open Quantum Materials Database"}, "ground_state": {"method": "r²SCAN", "program": "our DFT code", "energy_above_hull_meV_per_atom": 0, "magnetic_order": "antiferromagnetic"}, "notes_on_the_results": {"notes": ["The remaining notes are on the crystal's structure and ground state.", "In its magnetic order, a distortion shifts atoms by up to 0.02 Å, which is averaged out in the structure that is given."]}, "run_times": {"this_property": ["Our DFT code, r²SCAN single point with Bader charges (32 atoms, 216 k-points, spin-polarised): 89 s on 16 vCPUs (Intel Xeon)."]}}